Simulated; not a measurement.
{"formula": "Sc2Ti3Zn2", "space_group": "R3m", "property": "magnetic ground state among collinear orders", "method": {"name": "r²SCAN", "program": "dft", "known_error": "On metals with no moment on V to Ni or in an f shell in our tests, it told rightly whether a magnet has a net moment or is an antiferromagnet in 4 of 7, gave moments to 7 of 18 that have no magnetic order, and made weak magnets' moments several times too large. Its competing phases and elements may have used any of our builds. Put on one zero, their energies agreed within 0.13 meV per atom in nine of ten, but about one magnetic run in fifty ended in another state."}, "notes": ["The moments are spins alone, and a site's is that within a sphere whose radius is about 0.4 of its atom's shortest bond.", "A label such as Sc1 counts that element's sites, in the structure's order.", "The polarisation is averaged over about 0.1 eV."], "caution": "Some of these results are doubtful; see the notes after them.", "structure": {"cell": {"a": 4.611, "c": 20.491}, "sites": [["Sc", "3a", 0, 0, 0], ["Sc", "3a", 0, 0, 0.4344], ["Ti", "3a", 0, 0, 0.1698], ["Ti", "3a", 0, 0, 0.5744], ["Ti", "3a", 0, 0, 0.8465], ["Zn", "3a", 0, 0, 0.2954], ["Zn", "3a", 0, 0, 0.7129]], "relaxed_in": "r²SCAN", "starting_structure": "a calculated one from the Open Quantum Materials Database"}, "values": {"magnetic_order": "ferrimagnetic", "kind_of_order_is_decided_in_this_method": false, "net_moment_μB_per_formula_unit": 0.17, "magnetisation_T": 0.016, "site_moments_μB": {"Sc1": 0.03, "Ti1": -0.31, "Ti2": 0.19, "Ti3": 0.25}, "spin_polarisation_at_fermi_level_percent": 1, "list_of_orders": [{"order": "spins opposed in all of the Ti1–Ti3 pairs at 2.67 Å and all of the Ti2–Ti3 pairs at 5.58 Å", "energy_meV_per_magnetic_atom": -0.2}, {"order": "the ground state's order (spins opposed in all of the Ti1–Ti3 pairs at 2.67 Å and none of the Ti2–Ti3 pairs at 5.58 Å)", "energy_meV_per_magnetic_atom": 0}, {"order": "no moments", "energy_meV_per_magnetic_atom": 0.9}]}, "ground_state": {"method": "r²SCAN", "program": "dft", "energy_above_hull_meV_per_atom": 78}, "notes_on_the_results": {"notes": ["Another order lies about as low in the rougher runs, and the net moment is small, so the kind of order isn't decided.", "By their coarse meshes of k-points, the list's energies can be several meV off.", "Spins are opposed in all of the Ti1–Ti3 pairs at 2.67 Å and in none of the Ti2–Ti3 pairs at 2.94 Å. DFT often gives a metal weak moments that the real one lacks, so this one's may not be real.", "No state is clearly lower than this one, of those found from 16 collinear starts. The list's distances and energies, per Ti, are from rougher runs with fewer k-points, on the structure relaxed from parallel spins. With the two compared states relaxed and with the full k-points, the lowest of them lies 0.1 meV per Ti below this state, which is too little to count. Some spins of a parallel start turned over by themselves, so there is no relaxed parallel state to compare with."]}}